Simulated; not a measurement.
{"formula": "RaGdCl5", "space_group": "C2/c", "property": "electric field gradients and quadrupole couplings", "method": {"name": "r²SCAN+rVV10", "program": "dft", "known_error": "In our tests on 74 crystals, none a known magnet or with a U, 83 quadrupole couplings lay typically 10% from the measured ones, but small ones can be far off, and in four salts with nearly degenerate d orbitals Fe's Mössbauer splittings were mostly 1.6 to 3 times too large."}, "notes": ["The gradients are for atoms at rest. Vzz is the tensor's principal value of largest size. A coupling is the size of eQVzz/h, for the isotope's tabulated quadrupole moment Q (Stone, IAEA, INDC(NDS)-0833, 2021). A site's number counts its element's sites in the structure's order.", "Spin–orbit coupling is left out, which can move the gradients at and beside Gd. In our tests it moved some heavy elements' by next to nothing, and Bi's in Bi₂Se₃ by over half.", "The gradient at Gd is less sure than the known error says: in our tests on three metals, Gd's was 0.4 to 1.6 times the measured one.", "We haven't compared a gradient at Ra with measurement, so the known error doesn't cover it.", "The gradients are those of the magnetic state, whose order, uneven filling of the orbitals or slight distortion can give a site a gradient or an asymmetry that the structure's symmetry forbids. Where it makes a site's atoms differ, the largest is given. An NQR line leaves out the hyperfine field of that order, which would split it.", "The remaining notes are on the crystal's structure and ground state.", "Nearly all the compounds of Ra from which the hull is built are copies of like elements' compounds, so a missing competing phase is likelier than usual.", "The gap of a halide in r²SCAN+rVV10 is typically 25 to 35% too narrow, by our tests.", "With spin–orbit coupling a gap in r²SCAN+rVV10 is usually too narrow, so it needn't be nearer the real one than the gap without.", "r²SCAN+rVV10 can choose the wrong magnetic order, or give one to a crystal that really has none."], "caution": "Some of these results are doubtful; see the notes after them.", "values": {"sites": {"Ra": {"Vzz_1e21_V_per_m2": 7.36, "asymmetry": 0.7}, "Gd": {"Vzz_1e21_V_per_m2": -9.32, "asymmetry": 0.98, "isotope": "155Gd", "quadrupole_coupling_size_MHz": 286, "highest_NQR_line_MHz": 164}, "Cl1": {"Vzz_1e21_V_per_m2": 6.5, "asymmetry": 0.59, "Vzz_axis": "along a", "isotope": "35Cl", "quadrupole_coupling_size_MHz": 12.8, "highest_NQR_line_MHz": 6.78}, "Cl2": {"Vzz_1e21_V_per_m2": 3.17, "asymmetry": 0.75, "Vzz_axis": "at 13° to its shortest bond (to Gd)", "isotope": "35Cl", "quadrupole_coupling_size_MHz": 6.27, "highest_NQR_line_MHz": 3.42}, "Cl3": {"Vzz_1e21_V_per_m2": -5.49, "asymmetry": 0.75, "Vzz_axis": "at 76° to its shortest bond (to Gd)", "isotope": "35Cl", "quadrupole_coupling_size_MHz": 10.8, "highest_NQR_line_MHz": 5.91}}}, "structure": {"cell": {"a": 5.588, "b": 19.354, "c": 6.863, "beta": 92.55}, "sites": [["Ra", "4e", 0, 0.1707, 0.25], ["Gd", "4e", 0, 0.4233, 0.25], ["Cl", "4e", 0, 0.8721, 0.25], ["Cl", "8f", 0.0086, 0.3132, 0.998], ["Cl", "8f", 0.2443, 0.47, 0.5931]], "relaxed_in": "r²SCAN+rVV10", "starting_structure": "a guess, made by putting other elements into another crystal's structure, with its cell estimated from like compounds, by learned potentials and a fit to DFT's volumes"}, "ground_state": {"method": "r²SCAN+rVV10", "program": "dft", "energy_above_hull_meV_per_atom": 0, "magnetic_order": "ferromagnetic", "kind_of_order_is_decided_in_this_method": false}, "notes_on_the_results": {"notes": ["By Löwdin's projections, Cl1's p orbital along the axis of Vzz holds 1.77 electrons, and the two across it 1.87 each on average; Cl2's p orbital along the axis of Vzz holds 1.78 electrons, and the two across it 1.84 each on average; Cl3's p orbital along the axis of Vzz holds 1.87 electrons, and the two across it 1.78 each on average. These counts move charge from anions to cations, so they compare only between sites with like neighbours, and to about 0.03 electron. In our tests an imbalance of under 0.2 electron followed the gradient poorly.", "Where the asymmetry is near 1, Vzz's sign and axis say little.", "The remaining notes are on the crystal's structure and ground state.", "The magnetic order is undecided, since the lowest states are too close to rank with confidence."]}, "run_times": {"this_property": ["r²SCAN+rVV10 single point with electric field gradients (14 atoms, 144 k-points, spin-polarised): 1.8 min on 16 vCPUs (Intel Xeon).", "r²SCAN+rVV10 single point (14 atoms, 144 k-points, spin-polarised): 1.8 min on 16 vCPUs (Intel Xeon).", "Together these used 58 vCPU-minutes."]}}